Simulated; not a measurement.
{"formula": "Zr2IrGa2", "space_group": "P4/mnc", "property": "relaxed structure and formation energy", "method": {"name": "r²SCAN", "program": "dft", "known_error": "On alloys and other crystals with few anions or none in our tests, it missed measured formation enthalpies by 0.05 eV per atom and volumes by 1.5% on average. Its competing phases and elements may have used any of our builds. Put on one zero, their energies agreed within 0.13 meV per atom in nine of ten, but about one magnetic run in fifty ended in another state."}, "notes": ["The values with spin–orbit coupling rest on a further run, with no atom moved. All the others leave it out.", "The hull is built from a list of measured and predicted phases of these elements, in the same method. Most of those were relaxed by a learned potential and then loosely by DFT, which in a few left the potential's cell as it was.", "In our tests the cohesive energies of 22 transition metals missed by 0.4 eV per atom on average, and a compound carries its elements' errors in proportion.", "The states at the Fermi level are averaged over about 0.1 eV.", "The formation energy is relative to ω-Zr (lower in r²SCAN than its usual form), fcc Ir and α-Ga.", "Our list of phases has no other structure of this formula, so none was compared."], "structure": {"cell": {"a": 6.628, "c": 7.989}, "sites": [["Zr", "8h", 0.1705, 0.3251, 0], ["Ir", "4e", 0, 0, 0.2962], ["Ga", "8g", 0.1335, 0.6335, 0.25]], "relaxed_in": "r²SCAN", "before_relaxation": {"source": "a calculated one from the Alexandria database", "space_group": "P4/mnc", "cell": {"a": 6.675, "c": 8.029}, "sites": [["Zr", "8h", 0.1697, 0.3252, 0], ["Ir", "4e", 0, 0, 0.2972], ["Ga", "8g", 0.1339, 0.6339, 0.25]]}}, "values": {"formation_energy_eV_per_atom": -0.832, "energy_above_hull_meV_per_atom": 17, "cohesive_energy_eV_per_atom": 5.67, "band_gap_eV": 0.0, "states_at_fermi_level_per_eV_per_atom": 0.16, "unenhanced_sommerfeld_coefficient_mJ_per_K2_per_mol_of_atoms": 0.38, "density_g_per_cm3": 9.73, "volume_Å3_per_atom": 17.55, "magnetic_order": "none", "formation_energy_with_spin_orbit_eV_per_atom": -0.832, "band_gap_with_spin_orbit_eV": 0.0, "states_at_fermi_level_with_spin_orbit_per_eV_per_atom": 0.17, "dimensions_of_bonding": 3, "is_polar": false, "nearest_neighbours_Å": {"Ga–Ga": 2.5, "Ir–Ga": 2.61, "Zr–Ga": 2.7}, "neighbours": {"Zr": "6 Ga (2 at 2.70, 2 at 2.85 and 2 at 2.87 Å), 4 Ir (2 at 2.96 and 2 at 3.39 Å) and 5 Zr (1 at 3.24, 2 at 3.44 and 2 at 3.50 Å)", "Ir": "4 Ga at 2.61 Å, 8 Zr (4 at 2.96 and 4 at 3.39 Å) and 1 Ir at 3.26 Å", "Ga": "1 Ga at 2.50 Å, 2 Ir at 2.61 Å and 6 Zr (2 at 2.70, 2 at 2.85 and 2 at 2.87 Å)"}, "lowest_mixture_of_other_formulas": [{"formula": "ZrIrGa", "space_group": "P-62m", "share_of_atoms": 0.6, "formation_energy_eV_per_atom": -0.932, "structure_is_by_analogy": true}, {"formula": "ZrGa", "space_group": "I4_1/amd", "share_of_atoms": 0.4, "formation_energy_eV_per_atom": -0.724, "structure_is_from": "the Materials Project"}], "energy_above_that_mixture_meV_per_atom": 17}, "notes_on_the_results": {"notes": ["DFT reaches this structure both by itself and after a learned potential has taken the relaxation's first steps. No distortion of lower symmetry was looked for, except any that an order of spins or orbitals brings, so the crystal may be unstable against one.", "No lower state came from starting with parallel spins.", "It has no gap, as the valence and conduction bands overlap, by at least 0.47 eV.", "With spin–orbit coupling it has no gap, as the valence and conduction bands overlap by at least 0.37 eV. Without it there is none, as they overlap by at least 0.47 eV. The two overlaps come from different k-points, so a change in them needn't all be the coupling's."]}, "run_times": {"relaxation_and_ground_state": ["The learned potential PET-MAD, first guess at the structure, which DFT may not use (20 atoms): 13 s on 4 vCPUs (Intel Xeon).", "r²SCAN single point, 6 runs (20 atoms): from 15 s (96 k-points, light settings) to 28 s (96 k-points, spin-polarised, light settings) on 4 vCPUs (AMD EPYC), summing to 2.1 min.", "r²SCAN single point (20 atoms, 256 k-points): 14 s on 16 vCPUs (AMD EPYC).", "r²SCAN relaxation (20 atoms, 108 k-points, 7 steps): 30 s on 16 vCPUs (Intel Xeon).", "r²SCAN relaxation (20 atoms, 36 k-points, 4 steps): 17 s on 4 vCPUs (AMD EPYC).", "r²SCAN single point with band energies, 4 runs (20 atoms, 150 k-points): from 8 s (bands at 13 k-points) to 22 s (bands at 230 k-points) on 16 vCPUs (AMD EPYC), summing to 59 s.", "r²SCAN single point with density of states (20 atoms, 54 k-points, 432-point k-mesh for the density of states): 15 s on 16 vCPUs (AMD EPYC).", "r²SCAN+SOC single point with density of states (20 atoms, 54 k-points, 432-point k-mesh for the density of states): 4.6 min on 16 vCPUs (AMD EPYC).", "r²SCAN+SOC single point with band energies (20 atoms, 54 k-points, bands at 13 k-points): 24 s on 16 vCPUs (AMD EPYC).", "Together these used 2.0 vCPU-hours."]}}